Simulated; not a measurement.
{"formula": "ZnInGaO4", "space_group": "R3m", "property": "point defect", "of": {"defect": "Re on Zn's site"}, "method": {"name": "r²SCAN supercell at one k-point, searched from several starting structures in PBEsol, relaxed in VASP, given its energies by single points in our DFT code, corrected for its size, and set against HSE06's band edges, with VASP's changes of energy in a larger supercell of 175 atoms", "program": "VASP 6.6.1 for the supercells' structures, with our DFT code for their energies, our DFT code for the band edges and the permittivity, and pydefect 0.10.1 for the correction", "known_error": "Twenty-nine levels of Ti to Cu, nearly all in tetrahedral semiconductors, were 0.2 eV from measured ones on average, but both in gaps of over 3.5 eV were 0.8 too high; formation energies were 0.5 eV off for Schottky and Frenkel pairs, nearly all in halides, and a like calculation of neutral oxygen vacancies was 0.8 eV off; those tests had no larger supercell and no 4d or 5d guest. All those tests but the oxygen vacancies' had VASP's energies for the supercells, and not our DFT code's. The cells weren't relaxed again in our DFT code, which would usually change the energies only slightly. A capture's relaxation and emission peak are more sensitive to that."}, "notes": ["Charges from +5 to −1 were calculated, in a supercell of 63 atoms whose images lie 9.9 Å apart. There, at one mean-value k-point, away from Γ, VASP relaxed 31 defect structures with PBEsol, and then, with r²SCAN, the best at each charge that the defect held. A relaxation stops, often at its first step in the second functional, once it is predicted to gain under 4 meV more in the first or 8 meV in the second, and that gain is counted. One that runs out of steps may have up to 50 meV left. The size correction (after Kumagai and Oba) uses a static permittivity of 9.4 to 13.0 by axis.", "Spin–orbit coupling is left out, though it is strong in the 5d shell of Re, so any level or spin that involves that shell is less sure.", "The remaining notes are on the crystal's structure and ground state.", "The gap of an oxide of Zn, Cd, In or tetravalent Sn in r²SCAN is often half the real one."], "caution": "Some of these results are doubtful; see the notes after them.", "structure": {"cell": {"a": 3.311, "c": 25.764}, "sites": [["Zn", "3a", 0, 0, 0], ["In", "3a", 0, 0, 0.2157], ["Ga", "3a", 0, 0, 0.4316], ["O", "3a", 0, 0, 0.0977], ["O", "3a", 0, 0, 0.3553], ["O", "3a", 0, 0, 0.5074], ["O", "3a", 0, 0, 0.9235]], "relaxed_in": "r²SCAN", "starting_structure": "a calculated one from the Materials Project"}, "values": {"host_band_gap_eV": 3.01, "stable_charges": null, "transition_levels": [{"charges": "+5/+4", "above_valence_band_eV": null, "below_conduction_band_eV": null}, {"charges": "+4/+3", "above_valence_band_eV": 1.25, "below_conduction_band_eV": 1.75}, {"charges": "+3/+2", "above_valence_band_eV": 2.75, "below_conduction_band_eV": 0.26}, {"charges": "+2/+1", "above_valence_band_eV": null, "below_conduction_band_eV": null}], "formation_energy_with_fermi_level_at_valence_band_top_eV": {"+5": null, "+4": -6.79, "+3": -5.54, "+2": -2.79, "+1": null}, "formation_energy_with_fermi_level_in_mid_gap_eV": -1.02, "growth_for_these_energies": {"favours_the_defect": "most", "chemical_potentials_from_elements_at_0_K_eV": {"Re": 0.0, "Zn": -0.81}, "in_equilibrium_with": ["the phases into which the crystal would decompose, in its place", "elemental Re", "solid ZnO from the Materials Project", "solid ReO₂ from the Materials Project"]}, "unpaired_electrons": {"+5": 0, "+4": 1, "+3": 2, "+2": 1}, "capture_of_a_carrier": {"charge_before": 4, "captures": "electron", "zero_phonon_line_eV": 1.75, "relaxation_energy_eV": 0.91, "mean_phonon_energy_meV": 82, "huang_rhys_factor": null, "classical_barrier_to_nonradiative_capture_eV": null, "emission_peak_if_radiative_eV": 0.84, "emission_width_at_300_K_eV": 0.67}}, "ground_state": {"method": "r²SCAN", "program": "our DFT code", "energy_above_hull_meV_per_atom": 22, "magnetic_order": "none"}, "notes_on_the_results": {"notes": ["Aligned by the mean electrostatic potential, HSE06's valence-band top lies 0.96 eV below r²SCAN's, and its conduction-band bottom 0.29 eV above r²SCAN's, whose gap is 1.76 eV with the supercell's settings. Unless it is said below, a deep level stays put while those edges move, so its depth changes by that edge's shift.", "The formation energies and levels are from single points in our DFT code with r²SCAN, at the same k-point, on the structures that VASP relaxed: the perfect cell's and the defect's at charges of +5, +4, +3, +2 and +1. The elements' energies are our DFT code's too, as the chemical potentials are. The structures, the spins, the orbitals that decide which states count, the band masses, the changes in the larger supercell and the relaxation that follows a capture are VASP's. So are r²SCAN's own gap and band edges above, and the energy by which the perfect crystal traps a carrier, which therefore compares only roughly with the energies here.", "With r²SCAN, VASP also relaxed the states that are stable or nearly so in a larger supercell, of 175 atoms whose images lie 12.8 Å apart, and corrected them likewise. That changed their energies by −0.32 eV at +4, −0.17 eV at +3 and −0.04 eV at +2. The results include those changes, while the structures, the relaxation that follows a capture and the energy of any state that wasn't run there are the first cell's. Counting from the valence-band top, the first cell alone gave (+5/+4) at 0.35 eV; (+4/+3) at 1.11 eV; (+3/+2) at 2.61 eV; (+2/+1) not settled; (+1/0) not settled. Not all of that is settled. A still larger cell might move (+4/+3), (+3/+2) and the formation energy by up to as much again, either way.", "Not every state passed its checks in the larger supercell: at a charge of +5, not every run there finished and came to rest. So that cell gives no settled energy at a charge of +5. Any figure for that charge is only rough, and takes its change from the nearest states that passed, as −0.32 eV at +5. That leaves the list of stable charges and the level (+5/+4) unsettled.", "At so high a charge as +4, a cell of twice the volume isn't known to be more accurate than the first, so what rests on its change there is less sure.", "The level (+2/+1) isn't given: a further electron may well be held like the one before it, but this method can't show how deeply. It isn't known whether the defect can turn negative.", "At a charge of +3, with two unpaired electrons and 79% of the atoms' spin on one Re, it has 5 O at 1.86 to 2.16 Å, where Zn had 4 O at 1.99 Å. At a charge of +2, with one unpaired electron and 81% of the atoms' spin on one Re, it has 5 O at 1.89 to 2.15 Å, where Zn had 4 O at 1.99 Å. At a charge of +4, with one unpaired electron and 75% of the atoms' spin on one Re, it has 4 O at 1.77 to 1.86 Å, where Zn had 4 O at 1.99 Å. At a charge of +5, it has 4 O at 1.77 Å, where Zn had 4 O at 1.99 Å.", "These energies put the crystal 22 meV per atom above its competing phases of other formulas, which is within the functional's error, so it is taken as level with them, which narrows the chemical potentials' range or fixes them.", "At a charge of +4 the defect can capture an electron from the conduction-band bottom, which frees 1.75 eV. The atoms then move, by 3.0 amu^½ Å in mass-weighted distance, and give 0.91 eV to phonons, so the emission peaks at 0.84 eV. Of that relaxation, 0.22 eV is the correction for the cell's size, mostly for the ions' polarisation beyond it. The motion and its forces are only those within the cell. By the forces that set off that motion, the phonons' mean energy is 82 meV. That makes the band 0.64 eV wide at half its height in the cold, and 0.67 eV at 300 K. The classical barrier to capture and the Huang–Rhys factor are too sensitive to the small forces that were left on the initial structure to be given. Any error in HSE06's gap passes into these energies. Stiff modes rule the phonons' mean energy, so a Huang–Rhys factor made from it would be a lower bound. This isn't the light of a transition within Re's own d or f shells, which wasn't calculated. In our tests in GaN, this method's emission peaks were 0.15 to 0.9 eV too low.", "Where Re has a partly filled d or f shell, its levels are less sure, since r²SCAN misplaces such a shell. At a charge of +1 a state with two unpaired electrons lay lowest in PBEsol, but had some of its charge in a band. So the one that was kept, with no unpaired electrons, may be an excited state, and that charge more stable than it seems. At a charge of +5 the correction for the cell's size is 5.3 eV. It takes the charge as a point, and hasn't been tested here at so high a charge, so what rests on that state is less sure than usual.", "This method gives each carrier all of its band edge's move from r²SCAN to HSE06, or none of it, though a carrier may really take a part. Carriers that several atoms near the defect share, or that spread widely only in the larger supercell, are given none, which may leave the calculated state too low at a charge of +5 and +4. So the energy at a charge of +5 turns on that, and isn't settled. That leaves the same results unsettled.", "These further numbers aren't settled. By r²SCAN's own states, at +5, +4, +3, +2 and +1, (+2/+1) lies 0.97 eV inside the conduction band. A carrier in a wide orbital is counted from its band edge there, and moves with it from r²SCAN to HSE06. The energy of so spread an electron depends on the cell. At its one k-point, the perfect crystal's lowest empty level lies 0.97 eV above the conduction-band bottom.", "Whether a charge more negative than +1 is stable isn't known, since that turns on an energy that this method can't give.", "These numbers aren't settled, and are only for information. The charges that came out stable are +5, +4, +3, +2, +1 and 0. With the Fermi level at the valence-band top, the formation energy came out at −7.14 eV at a charge of +5, 0.11 eV or less at +1 and 3.09 eV or less at 0. A bound isn't a run's energy, but that of the next charge with a weakly bound carrier added. Counted from the valence-band top, the runs put the level (+5/+4) at 0.35 eV.", "O₂ is taken as no richer than at 1000 K and 1 bar, and all else is at 0 K. With the Fermi level less than 1.85 eV above the valence-band top its energy is below zero, so it would form until it had pushed the Fermi level back.", "The size correction reaches 5.3 eV in the first supercell, so the energy at a charge of +5, +4 and +3 is less sure. By this method, the last hole at a charge of +5 is bound hardly more deeply, if at all, than one that traps itself in the perfect crystal, which gains perhaps 0.25 eV with its self-interaction avoided. So it may belong or pass to the host, and that charge may not be stable. Each charge's spin was chosen at a k-point that splits degenerate levels, and in PBEsol unless another came close there, so a higher one may be the true one. Only the nearest neighbours are listed, so longer bonds may be left out. HSE06 often makes so wide a gap too narrow, by a few tenths of an eV or, in the widest, by over 2 eV, so levels may lie further from one edge or both than is given, and one just inside the true gap may be missed. The edges' error also passes into the formation energies of charged states, and of those with a shallow or localised carrier."]}, "run_times": {"this_property": ["Our DFT code, r²SCAN single point, 7 runs: from 4 s (7 atoms, 121 k-points) to 74 s (63 atoms, 1 k-point, charged cell) on 4 vCPUs, summing to 4.3 min.", "Our DFT code, HSE06 single point with band energies (7 atoms, 121 k-points, bands at 3 k-points): 31 s on 16 vCPUs (AMD EPYC).", "Our DFT code, r²SCAN single point with band energies (7 atoms, 432 k-points, bands at 4 k-points): 5 s on 4 vCPUs (AMD EPYC).", "Our DFT code, r²SCAN DFPT Γ-point phonons, permittivity and Born charges with their ground state (7 atoms, 256 k-points, further k-points of its own for the field's response): 15 s on 16 vCPUs (AMD EPYC).", "pydefect, finite-size charge corrections, 40 runs: 2 to 3 s each on 4 vCPUs, summing to 86 s.", "Its runs, timed or not, include those on the perfect crystal, and any on an element, but not those behind its hull of competing phases."]}}